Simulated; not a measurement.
{"step": "2 NH* → NH2* + N*", "face": "Ir(111)", "about": "Part of a network of reactions for the thermal atomic layer deposition of Ir on itself. The slab was cut from the crystal at rev-vdW-DF2's lattice (a = 3.859 Å), and is 11.1 Å thick, with its lowest 67% of atoms held. In rev-vdW-DF2's tests of this slab with Cl, CO and an adatom, a finer k-mesh than the energies' moved an energy of adsorption by up to 0.02 eV (1.0%), a wider cell (where the site was the same) by 0.05 eV (2.3%), and more held layers by 0.06 eV (2.9%), where the percentages are of those energies' mean size.", "method": "Plane-wave PAW DFT in our DFT code. rev-vdW-DF2 made the structures and vibrations, from starts that learned potentials proposed, and r²SCAN+rVV10, optB88-vdW and RPBE are single points on those structures. optB88-vdW is close kin to rev-vdW-DF2, so their agreement shows little, and RPBE has no dispersion, so it binds large fragments too weakly. A star marks what is adsorbed. Each fragment is alone in its cell on a clean face, where a film that grows is crowded and rough. Energies are electronic, with no zero-point energy unless they say so. The slab is Ir96, with its lowest 64 atoms held, in a cell of 1.03 nm² by 27.5 Å, with a dipole correction. Its k-mesh is 2×2 shifted for structures and 3×3 shifted for energies, which are extrapolated from a Gaussian smearing of 0.2 eV. Each energy had a search for lower electronic states. rev-vdW-DF2's also tested for a magnet, and the other methods have spin only where it found one. Wavenumbers are with the slab held still, so by the reduced mass the stretch of a bond to one of its atoms is too low, by up to about half where that atom is much the lighter. Reactants and products are each at their lowest found, and apart, from runs that aren't among those timed here. Atoms count as bonded within 1.22 times the sum of their covalent radii plus 0.1 Å, and hollows of different stacking aren't told apart.", "search": "The learned potential PET-MAD began 18 scans and 40 guesses with the bonds half made, and refined the lowest, which it also tried at 24 other places. Another learned potential climbed from 32 copies of the lowest tops. DFT tried 3 of the lowest paths, and a lower one may exist. Moves between sites and conformers are taken to be faster than the step. One calculator jumped between all these structures, which is the likely cause of any warning on its trajectory's energy.", "known_errors": ["Against 15 barriers of small molecules on Ru, Rh, Ir and NiAl, derived from measurements (three are those of functionals that match molecular beams, one of them RPBE), the mean absolute error was 0.41 eV (46% of the mean size) in rev-vdW-DF2, 0.50 (55%) in r²SCAN+rVV10, 0.35 (39%) in optB88-vdW and 0.16 (18%) in RPBE. On average rev-vdW-DF2 put the 7 from the gas 0.56 eV (77%) too low, the 5 splittings on the surface 0.29 eV (31%) too low and the 3 recombinations 0.28 eV (22%) too high. In rev-vdW-DF2, 29 differences between them of over 0.2 eV (0.87 on average) were 58% off, and 86% had the right sign. So rev-vdW-DF2 missed our pass mark (0.2 eV and 25%, with differences under 50% off and 85% right in sign). RPBE met it. Trends between faces are barely tested. No measured case had a halogen, a precursor or a large ligand, or was on Mo or a silicide.", "A random 162 steps were searched again on PET-MAD alone, about three times as hard and from another seed. In rev-vdW-DF2 its top was over 0.1 eV lower (about 14% of a typical barrier) in 24, and that much higher in 11. Only 10 of the lower ones were converged saddles that lead to the products, and those were at most 0.5 eV lower.", "As a test of the program alone, VASP made r²SCAN+rVV10 single points on the same structures for 1099 steps of smaller fragments without spin. Its barriers differed from our DFT code's by a mean 0.004 eV (0.6% of their mean size), and by at most 0.03."], "outcome": "The top is a saddle that was converged on DFT's forces, with a negative curvature along its mode. DFT relaxations from its two sides gave the structures before and after it. Those could stop at 0.05 eV/Å, so either may be a shelf and no true minimum.", "top_above_the_reactants_eV": {"rev-vdW-DF2": 1.87, "r²SCAN+rVV10": 1.95, "optB88-vdW": 1.89, "RPBE": 1.85, "range": "0.10 eV, 5% of their mean size (0.08 eV without RPBE)"}, "reaction_energy_eV": {"rev-vdW-DF2": 0.42, "r²SCAN+rVV10": 0.39, "optB88-vdW": 0.43, "RPBE": 0.38, "range": "0.05 eV, 12% of their mean size (0.04 eV without RPBE)", "signs": "agree"}, "rates": {"about": "By transition-state theory, at kT/h over the highest in free energy of the top and the two sides, with no tunnelling, diffusion or count of equivalent paths. Where two fragments meet, a constant is per site, and is to be multiplied by both coverages. The adsorbate's atoms vibrate harmonically on a rigid slab, with imaginary modes and those under 50 cm⁻¹ raised to that, which understates the entropy of what is loosely bound.", "°C": [200, 300, 400], "forward": {"rev-vdW-DF2_zero_point_change_to_the_top_eV": -0.14, "rev-vdW-DF2_prefactor_over_the_top_at_300_°C_per_s": "1.3e+13", "log10_rate_constant_per_s": {"rev-vdW-DF2": [-5.3, -2.1, 0.2], "r²SCAN+rVV10": [-6.2, -2.8, -0.4], "optB88-vdW": [-5.5, -2.2, 0.1], "RPBE": [-5.1, -1.8, 0.4], "range": [1.1, 1.0, 0.8], "range_without_RPBE": [0.9, 0.7, 0.6]}}, "backward": {"rev-vdW-DF2_zero_point_change_to_the_top_eV": -0.17, "rev-vdW-DF2_prefactor_over_the_top_at_300_°C_per_s": "8.2e+12", "log10_rate_constant_per_s": {"rev-vdW-DF2": [-0.8, 1.6, 3.3], "r²SCAN+rVV10": [-1.9, 0.7, 2.6], "optB88-vdW": [-1.0, 1.5, 3.2], "RPBE": [-1.0, 1.5, 3.2], "range": [1.1, 0.9, 0.7], "range_without_RPBE": [1.1, 0.9, 0.7]}}}, "in_rev-vdW-DF2": {"apart": {"NH*": "N to 3 Ir", "NH2*": "N to 2 Ir", "N*": "N to 3 Ir"}, "along_the_path": {"before": {"eV_against_the_top_on_the_structures_mesh": -1.69, "parting_N1–H2_Å": 1.02, "forming_H2–N3_Å": 3.12, "bonded": "N to 3 Ir (×2)"}, "top": {"eV_against_the_top_on_the_structures_mesh": 0.0, "parting_N1–H2_Å": 1.22, "forming_H2–N3_Å": 1.43, "bonded": "N to 3 Ir; N to 2 Ir"}, "after": {"eV_against_the_top_on_the_structures_mesh": -1.06, "parting_N1–H2_Å": 2.24, "forming_H2–N3_Å": 1.03, "bonded": "N to 3 Ir; N to 2 Ir"}}, "at_the_top": {"bonds_to_the_slab_Å": {"N1–Ir(s)": [1.98, 2.02, 2.08], "N3–Ir(s)": [2.03, 2.11]}, "own_bonds_Å": {"N1–H2": 1.22, "N3–H4": 1.03}, "bader_charge_e": -0.98, "bader_charges_e": {"N1": -0.89, "H2": 0.47, "N3": -0.93, "H4": 0.37}, "work_function_eV": {"clean": 5.75, "with_it": 5.42}, "d_band_centre_of_the_bonded_atoms_when_clean_eV": -2.13, "largest_move_of_a_slab_atom_Å": 0.18, "wavenumbers_cm-1": "1491i 269 347 389 509 526 636 781 853 1112 1638 3288", "structure_Å": "N1 0.00 0.00 1.29; H2 -0.94 -0.22 2.03; N3 -2.32 -0.26 1.67; H4 -3.07 0.14 2.25; Ir(s) 1.37 0.90 0.11; Ir(s) 0.04 -1.54 0.05; Ir(s) -1.48 0.93 0.15; Ir(s) -2.78 -1.49 0.12"}}, "run_times": ["a search for a fragment's poses with the learned potential PET-MAD (98 atoms): 91 s on 16 vCPUs (AMD EPYC).", "a search for a step's saddles with the learned potential PET-MAD (100 atoms): 1,005 s on 16 vCPUs (Intel Xeon 6975P-C).", "rev-vdW-DF2 search for a saddle and its ends in our DFT code, with the learned potential PET-MAD choosing the steps, 2 runs (100 atoms): 1,478 to 1,630 s each on 16 vCPUs (AMD EPYC 9755).", "rev-vdW-DF2 relaxation of a slab in our DFT code (96 atoms): 58 s on 16 vCPUs (AMD EPYC).", "rev-vdW-DF2 single point on a slab in our DFT code, with a search for lower electronic states, 3 runs (96 to 100 atoms): 30 to 1,089 s each on 16 vCPUs (AMD EPYC, AMD EPYC 9755).", "r²SCAN+rVV10 single point on a slab in our DFT code, with a search for lower electronic states, 2 runs (96 to 100 atoms): 206 to 529 s each on 16 vCPUs (AMD EPYC, AMD EPYC 9755).", "optB88-vdW single point on a slab in our DFT code, with a search for lower electronic states, 2 runs (96 to 100 atoms): 52 to 168 s each on 16 vCPUs (AMD EPYC, AMD EPYC 9755).", "RPBE single point on a slab in our DFT code, with a search for lower electronic states, 2 runs (96 to 100 atoms): 39 to 124 s each on 16 vCPUs (AMD EPYC, AMD EPYC 9755).", "searches for saddles and their ends with a learned potential, and not DFT (100 atoms): 16 s on one shared H100.", "rev-vdW-DF2 force constants of an adsorbate by finite differences in our DFT code (100 atoms): 1,161 s on 16 vCPUs (AMD EPYC 9755)."]}